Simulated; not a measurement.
{"formula": "Zr4GeSi3", "space_group": "Pm", "property": "electric field gradients and quadrupole couplings", "method": {"name": "r²SCAN", "program": "dft", "known_error": "In our tests on 74 crystals, 83 quadrupole couplings of various elements lay typically 10% from the measured ones, and within 25% four times in five, though small ones can be far off."}, "notes": ["The gradients are for atoms at rest. Vzz is the tensor's principal value of largest size. A coupling is the size of eQVzz/h, for the isotope's tabulated quadrupole moment Q (Stone, IAEA, INDC(NDS)-0833, 2021). A site's number counts its element's sites in the structure's order."], "caution": "Some of these results are doubtful; see the notes after them.", "structure": {"cell": {"a": 5.34, "b": 3.818, "c": 7.038, "beta": 90.06}, "sites": [["Zr", "1a", 0, 0, 0], ["Zr", "1a", 0.2453, 0, 0.5047], ["Zr", "1b", 0.4946, 0.5, 0.8486], ["Zr", "1b", 0.7457, 0.5, 0.3593], ["Ge", "1a", 0.5149, 0, 0.1334], ["Si", "1a", 0.7346, 0, 0.6362], ["Si", "1b", 0.0067, 0.5, 0.7211], ["Si", "1b", 0.2244, 0.5, 0.2244]], "relaxed_in": "r²SCAN", "starting_structure": "a calculated one from the Open Quantum Materials Database"}, "values": {"sites": {"Zr1": {"Vzz_1e21_V_per_m2": -0.83, "asymmetry": 0.92, "isotope": "91Zr", "quadrupole_coupling_size_MHz": 3.52, "highest_NQR_line_MHz": 0.942}, "Zr2": {"Vzz_1e21_V_per_m2": -1.93, "asymmetry": 0.72, "isotope": "91Zr", "quadrupole_coupling_size_MHz": 8.21, "highest_NQR_line_MHz": 2.27}, "Zr3": {"Vzz_1e21_V_per_m2": -1.75, "asymmetry": 0.25, "isotope": "91Zr", "quadrupole_coupling_size_MHz": 7.46, "highest_NQR_line_MHz": 2.21}, "Zr4": {"Vzz_1e21_V_per_m2": -2.02, "asymmetry": 0.08, "isotope": "91Zr", "quadrupole_coupling_size_MHz": 8.62, "highest_NQR_line_MHz": 2.58}, "Ge": {"Vzz_1e21_V_per_m2": -5.61, "asymmetry": 0.23, "Vzz_axis": "at 82° to its shortest bond (to Si)", "isotope": "73Ge", "quadrupole_coupling_size_MHz": 26.6, "highest_NQR_line_MHz": 4.41}, "Si1": {"Vzz_1e21_V_per_m2": -2.11, "asymmetry": 0.04}, "Si2": {"Vzz_1e21_V_per_m2": -1.92, "asymmetry": 0.13}, "Si3": {"Vzz_1e21_V_per_m2": -2.43, "asymmetry": 0.34}}}, "ground_state": {"method": "r²SCAN", "program": "dft", "energy_above_hull_meV_per_atom": 5, "magnetic_order": "none"}, "notes_on_the_results": {"notes": ["By Löwdin's projections, Ge's p orbital along the axis of Vzz holds 1.11 electrons, and the two across it 0.98 each on average. These counts move charge from anions to cations, so they compare only between sites with like neighbours, and to about 0.03 electron. In our tests an imbalance of under 0.2 electron followed the gradient poorly.", "At Zr1, Zr2, Zr3, Zr4, Si1, Si2 and Si3, a coarser mesh of k-points may change the gradient by up to a quarter, or by 0.04 × 10²¹ V/m² where it is small.", "Where the asymmetry is near 1, Vzz's sign and axis say little."]}, "run_times": {"this_property": ["r²SCAN single point with electric field gradients, 2 runs (8 atoms): 26 s (1,296 k-points) and 45 s (2,640 k-points) on 16 vCPUs (AMD EPYC).", "r²SCAN single point (8 atoms, 630 k-points): 16 s on 16 vCPUs (AMD EPYC).", "Together these used 23 vCPU-minutes."]}}